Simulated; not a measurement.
{"step": "CH2NH2* → CH2* + NH2*", "face": "Ni(111)", "about": "Part of a network of reactions for the thermal atomic layer deposition of Ni on itself. The slab was cut from the crystal at rev-vdW-DF2's lattice (a = 3.497 Å), and is 6.1 Å thick, with its lowest 50% of atoms held. It's a magnet in rev-vdW-DF2, with up to 0.7 μB on an atom, and the learned potentials that proposed its structures take no spin. In rev-vdW-DF2's tests of this slab with Cl, CO and an adatom, a finer k-mesh than the energies' moved an energy of adsorption by up to 0.01 eV (0.8%), a wider cell (where the site was the same) by 0.007 eV (0.4%), and more held layers by 0.01 eV (0.6%), where the percentages are of those energies' mean size. r²SCAN+rVV10 makes the clean slab a stronger magnet than rev-vdW-DF2 does (0.81 μB an atom against 0.65), and can stand apart on it: counted from CH₄ and H₂, it puts a C atom 0.48 eV higher, against at most 0.13 on the pure metals without spin.", "method": "Plane-wave PAW DFT in our DFT code. rev-vdW-DF2 made the structures and vibrations, from starts that learned potentials proposed, and r²SCAN+rVV10, optB88-vdW and RPBE are single points on those structures. optB88-vdW is close kin to rev-vdW-DF2, so their agreement shows little, and RPBE has no dispersion, so it binds large fragments too weakly. A star marks what is adsorbed. Each fragment is alone in its cell on a clean face, where a film that grows is crowded and rough. Energies are electronic, with no zero-point energy unless they say so. The slab is Ni64, with its lowest 32 atoms held, in a cell of 0.85 nm² by 22.5 Å, with a dipole correction. Its k-mesh is 2×2 shifted for structures and 3×3 shifted for energies, which are extrapolated from a Gaussian smearing of 0.2 eV. Each energy had a search for lower electronic states. rev-vdW-DF2's also tested for a magnet, and the other methods have spin only where it found one. Wavenumbers are with the slab held still, so by the reduced mass the stretch of a bond to one of its atoms is too low, by up to about half where that atom is much the lighter. Reactants and products are each at their lowest found, and apart, from runs that aren't among those timed here. Atoms count as bonded within 1.22 times the sum of their covalent radii plus 0.1 Å, and hollows of different stacking aren't told apart.", "search": "The learned potential PET-MAD began 18 scans and 40 guesses with the bonds half made, and refined the lowest, which it also tried at 24 other places. Another learned potential climbed from 32 copies of the lowest tops. DFT tried 3 of the lowest paths, and a lower one may exist. Moves between sites and conformers are taken to be faster than the step. One calculator jumped between all these structures, which is the likely cause of any warning on its trajectory's energy.", "known_errors": ["Against 15 barriers of small molecules on Ru, Rh, Ir and NiAl, derived from measurements (three are those of functionals that match molecular beams, one of them RPBE), the mean absolute error was 0.41 eV (46% of the mean size) in rev-vdW-DF2, 0.50 (55%) in r²SCAN+rVV10, 0.35 (39%) in optB88-vdW and 0.16 (18%) in RPBE. On average rev-vdW-DF2 put the 7 from the gas 0.56 eV (77%) too low, the 5 splittings on the surface 0.29 eV (31%) too low and the 3 recombinations 0.28 eV (22%) too high. In rev-vdW-DF2, 29 differences between them of over 0.2 eV (0.87 on average) were 58% off, and 86% had the right sign. So rev-vdW-DF2 missed our pass mark (0.2 eV and 25%, with differences under 50% off and 85% right in sign). RPBE met it. Trends between faces are barely tested. No measured case had a halogen, a precursor or a large ligand, or was on Mo or a silicide.", "A random 162 steps were searched again on PET-MAD alone, about three times as hard and from another seed. In rev-vdW-DF2 its top was over 0.1 eV lower (about 14% of a typical barrier) in 24, and that much higher in 11. Only 10 of the lower ones were converged saddles that lead to the products, and those were at most 0.5 eV lower.", "As a test of the program alone, VASP made r²SCAN+rVV10 single points on the same structures for 1099 steps of smaller fragments without spin. Its barriers differed from our DFT code's by a mean 0.004 eV (0.6% of their mean size), and by at most 0.03."], "outcome": "The top is a saddle that was converged on DFT's forces, with a negative curvature along its mode. DFT relaxations from its two sides gave the structures before and after it. Those could stop at 0.05 eV/Å, so either may be a shelf and no true minimum.", "top_above_the_reactants_eV": {"rev-vdW-DF2": 1.08, "r²SCAN+rVV10": 1.02, "optB88-vdW": 1.15, "RPBE": 1.21, "range": "0.19 eV, 17% of their mean size (0.13 eV without RPBE)"}, "reaction_energy_eV": {"rev-vdW-DF2": -0.1, "r²SCAN+rVV10": -0.25, "optB88-vdW": -0.03, "RPBE": 0.05, "range": "0.30 eV, 279% of their mean size (0.22 eV without RPBE)", "signs": "differ, but only by RPBE's"}, "rates": {"about": "By transition-state theory, at kT/h over the highest in free energy of the top and the two sides, with no tunnelling, diffusion or count of equivalent paths. Where two fragments meet, a constant is per site, and is to be multiplied by both coverages. The adsorbate's atoms vibrate harmonically on a rigid slab, with imaginary modes and those under 50 cm⁻¹ raised to that, which understates the entropy of what is loosely bound.", "°C": [200, 300, 400], "forward": {"rev-vdW-DF2_zero_point_change_to_the_top_eV": -0.15, "rev-vdW-DF2_prefactor_over_the_top_at_300_°C_per_s": "6.2e+12", "log10_rate_constant_per_s": {"rev-vdW-DF2": [2.8, 4.6, 5.9], "r²SCAN+rVV10": [3.5, 5.2, 6.4], "optB88-vdW": [2.0, 4.0, 5.4], "RPBE": [1.3, 3.4, 4.9], "range": [2.2, 1.8, 1.5], "range_without_RPBE": [1.5, 1.2, 1.0]}}, "backward": {"rev-vdW-DF2_zero_point_change_to_the_top_eV": 0.02, "rev-vdW-DF2_prefactor_over_the_top_at_300_°C_per_s": "1.0e+13", "log10_rate_constant_per_s": {"rev-vdW-DF2": [0.2, 2.4, 4.0], "r²SCAN+rVV10": [-0.8, 1.7, 3.4], "optB88-vdW": [0.2, 2.4, 4.0], "RPBE": [0.3, 2.5, 4.1], "range": [1.1, 0.8, 0.7], "range_without_RPBE": [1.0, 0.7, 0.6]}}}, "in_rev-vdW-DF2": {"apart": {"CH2NH2*": "C to 1 Ni; N to 1 Ni", "CH2*": "C to 3 Ni; H to 1 Ni", "NH2*": "N to 2 Ni"}, "along_the_path": {"before": {"eV_against_the_top_on_the_structures_mesh": -1.06, "parting_C1–N4_Å": 1.47, "bonded": "C to 2 Ni; N to 1 Ni"}, "top": {"eV_against_the_top_on_the_structures_mesh": 0.0, "parting_C1–N4_Å": 1.97, "bonded": "C to 3 Ni; N to 1 Ni"}, "after": {"eV_against_the_top_on_the_structures_mesh": -1.02, "parting_C1–N4_Å": 2.93, "bonded": "C to 3 Ni; H to 1 Ni; N to 2 Ni"}}, "at_the_top": {"bonds_to_the_slab_Å": {"C1–Ni(s)": [1.96, 2.05, 2.05], "N4–Ni(s)": [1.89]}, "own_bonds_Å": {"C1–H2": 1.12, "C1–H3": 1.1, "N4–H5": 1.02, "N4–H6": 1.02}, "bader_charge_e": -0.4, "bader_charges_e": {"C1": -0.31, "H2": 0.04, "H3": 0.07, "N4": -0.96, "H5": 0.38, "H6": 0.38}, "work_function_eV": {"clean": 5.33, "with_it": 4.33}, "d_band_centre_of_the_bonded_atoms_when_clean_eV": -1.46, "moment_of_the_cell_μB": {"clean": 41.45, "with_it": 40.47}, "largest_move_of_a_slab_atom_Å": 0.1, "wavenumbers_cm-1": "465i 124 180 233 437 453 471 571 633 724 836 926 1289 1472 2703 2948 3355 3468", "structure_Å": "C1 0.00 0.00 1.48; H2 -0.12 -1.02 1.94; H3 0.52 0.63 2.22; N4 -1.85 0.57 1.84; H5 -2.21 -0.26 2.31; H6 -1.83 1.37 2.47; Ni(s) -1.17 0.71 0.08; Ni(s) 0.10 -1.48 0.06; Ni(s) 1.33 0.68 0.07"}}, "run_times": ["a search for a fragment's poses with the learned potential PET-MAD (70 atoms): 117 s on 16 vCPUs (AMD EPYC).", "a search for a step's saddles with the learned potential PET-MAD (70 atoms): 701 s on 16 vCPUs (AMD EPYC).", "rev-vdW-DF2 search for a saddle and its ends in our DFT code, with the learned potential PET-MAD choosing the steps (70 atoms): 922 s on 16 vCPUs (AMD EPYC).", "rev-vdW-DF2 relaxation of a slab in our DFT code (64 atoms): 78 s on 16 vCPUs (AMD EPYC).", "rev-vdW-DF2 single point on a slab in our DFT code, with a search for lower electronic states, 3 runs (64 to 70 atoms): 145 to 202 s each on 16 vCPUs (AMD EPYC, Intel Xeon).", "r²SCAN+rVV10 single point on a slab in our DFT code, with a search for lower electronic states, 2 runs (64 to 70 atoms): 550 to 676 s each on 16 vCPUs (Intel Xeon).", "optB88-vdW single point on a slab in our DFT code, with a search for lower electronic states, 2 runs (64 to 70 atoms): 158 to 266 s each on 16 vCPUs (AMD EPYC, Intel Xeon).", "RPBE single point on a slab in our DFT code, with a search for lower electronic states, 2 runs (64 to 70 atoms): 230 to 316 s each on 16 vCPUs (Intel Xeon).", "searches for saddles and their ends with a learned potential, and not DFT (70 atoms): 10 s on one shared H100.", "rev-vdW-DF2 force constants of an adsorbate by finite differences in our DFT code (70 atoms): 2,780 s on 16 vCPUs (Intel Xeon)."]}